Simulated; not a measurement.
{"formula": "Ba4MgAu", "space_group": "P2_1/m", "property": "Bader charges", "method": {"name": "r²SCAN, with Bader's analysis of the density", "program": "our DFT code", "known_error": "In our tests on over 100 crystals, our DFT code's and VASP's mean charges of an element differed by 0.01 e in the median, and by about 0.3 e at most, in perchlorates, where our DFT code's match a calculation with all the electrons."}, "notes": ["Sites are numbered by element in the order of the structure's list, and are given only where an element's atoms differ by 0.05 e or more.", "A Bader charge is not an oxidation state: in a salt it's usually smaller, and in an alloy it also counts how the atoms share the space.", "Our own script averages the atoms' charges, and gives any maximum of the density on a bond between two like atoms of a non-metal or metalloid to those atoms.", "The values leave out spin–orbit coupling."], "caution": "Some of these results are doubtful; see the notes after them.", "structure": {"cell": {"a": 6.588, "b": 8.951, "c": 9.599, "beta": 101.66}, "sites": [["Ba", "2e", 0.1144, 0.25, 0.0557], ["Ba", "2e", 0.7751, 0.25, 0.6396], ["Ba", "4f", 0.3397, 0.5203, 0.7595], ["Mg", "2e", 0.2204, 0.25, 0.4328], ["Au", "2e", 0.5968, 0.25, 0.9563]], "relaxed_in": "r²SCAN", "starting_structure": "a calculated one from the Alexandria database"}, "values": {"mean_charges_e": null}, "ground_state": {"method": "r²SCAN", "program": "our DFT code", "energy_above_hull_meV_per_atom": 58, "magnetic_order": "ferromagnetic", "kind_of_order_is_decided_in_this_method": false}, "notes_on_the_results": {"notes": ["A run for this analysis departs from the ground state's: a moment differs by 1.22 μB. So one of the two isn't converged, or they are in different states. For that reason its figures, which follow, don't count as the crystal's values.", "Bader charges, in e, as each element's mean: Ba +0.83, Mg −1.50 and Au −1.80.", "Where an element's atoms differ, their charges by site are: Ba1 +0.77, Ba2 +0.75 and Ba3 +0.89.", "The atoms' regions have mean volumes, in Å³, of: Ba 40.7, Mg 65.5 and Au 49.0.", "The remaining notes are on the crystal's structure and ground state.", "The magnetic order is undecided, since a rougher run with opposed spins, which are slight within the atomic spheres, ended near or below parallel spins and wasn't followed up. DFT often gives a metal weak moments that the real one lacks, so this one's may not be real."]}, "run_times": {"this_property": ["Our DFT code, r²SCAN single point with Bader charges, 2 runs (12 atoms, 160 k-points, spin-polarised): 4.0 to 17 min each on 16 vCPUs (AMD EPYC)."]}}